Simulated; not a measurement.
{"formula": "MnPtZn", "space_group": "Imm2", "property": "magnetic moments under pressure", "method": {"name": "r²SCAN, from cells of slightly less and more volume with the shape and atoms relaxed, at 0 K", "program": "dft", "known_error": "In our tests of r²SCAN on three strongly magnetic metals, the net moment's fall with pressure was within 12% of the measured one in two of them, but three times too small in YFe₂, and in 29 crystals whose d ln m/d ln V was 1 or more, another meta-GGA found no magnetic order in half, and typically differed by a factor of two in the rest."}, "notes": ["r²SCAN can give V, Cr or Mn moments that are too large, or that the real metal lacks, and may then make it far too soft. In one test, on ten metals in which a third or more of the atoms were of those elements and had at least 1 μB, three bulk moduli were 24 to 43% below the measured ones, and the rest within 18%.", "The values leave out spin–orbit coupling.", "The remaining notes are on the crystal's structure and ground state.", "A non-collinear magnetic order, of which none was calculated, may be lower.", "r²SCAN can give a metal moments that are too large, or that the real one lacks, and can choose the wrong order.", "r²SCAN's large moments on Mn made several metals' volumes over 5% too large in our tests."], "caution": "The crystal's structure or ground state is in some doubt; see the notes after the results.", "values": {"log_moment_slope_with_log_volume": 0.42, "hydrostatic_bulk_modulus_GPa": 151}, "structure": {"cell": {"a": 2.831, "b": 3.739, "c": 8.191}, "sites": [["Mn", "2a", 0, 0, 0], ["Pt", "2a", 0, 0, 0.3357], ["Zn", "2a", 0, 0, 0.6711]], "relaxed_in": "r²SCAN", "starting_structure": "a calculated one from the Alexandria database"}, "ground_state": {"method": "r²SCAN", "program": "dft", "energy_above_hull_meV_per_atom": 36, "magnetic_order": "antiferromagnetic"}, "notes_on_the_results": {"notes": ["With 2% less and more volume (steps of 0.02 in ln V), and the shape and atoms relaxed, in the same magnetic order, the pressure changes by +3.17 and −2.87 GPa, which is a bulk modulus of 151 GPa. Each 1% of volume changes a by 0.34%, b by 0.34% and c by 0.32%.", "The integral of the spin density's size, which is 1.49 μB per atom, changes by −0.87% when squeezed and by +0.83% when stretched, so d ln m/d ln V is 0.42.", "The remaining notes are on the crystal's structure and ground state.", "In its magnetic order, a distortion strains the crystal by up to 0.4% and shifts atoms by up to 0.03 Å, which is averaged out in the structure that is given."]}, "run_times": {"this_property": ["r²SCAN relaxation in a fixed cell, 9 runs (12 atoms, 540 k-points, spin-polarised): from 21 s (1 step) to 72 s (3 steps) on 16 vCPUs, summing to 7.1 min."]}}